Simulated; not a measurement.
{"formula": "Sr2CdIrO6", "space_group": "C2/m", "property": "refractive index and optical absorption", "method": {"name": "r²SCAN by independent particles, moved to HSE06's gap, without excitons, local fields, phonons or spin–orbit coupling", "program": "dft", "known_error": "We have no test on magnets, and in our tests on 54 other crystals with direct gaps over 1.2 eV, it missed the refractive index measured below the gap by 3% on average."}, "notes": ["Spin–orbit coupling, which is left out, may change the gap and this spectrum.", "The onsets share the error of HSE06's gap. In our one test on a magnet of a 4d or 5d metal HSE06's gap was about 2 eV wider than the measured one, and in 44 magnetic insulators of 3d metals it missed by 0.7 eV on average.", "The remaining notes are on the crystal's structure and ground state.", "With spin–orbit coupling a gap in r²SCAN is usually too narrow, so it needn't be nearer the real one than the gap without.", "The magnetic orders were compared without spin–orbit coupling, which is strong on Ir, and can change which is lowest.", "r²SCAN can choose the wrong magnetic order, or give one to a crystal that really has none."], "caution": "Some of these results are doubtful; see the notes after them.", "structure": {"cell": {"a": 9.881, "b": 5.705, "c": 5.848, "beta": 124.59}, "sites": [["Sr", "4i", 0.2467, 0, 0.7358], ["Cd", "2a", 0, 0, 0], ["Ir", "2d", 0, 0.5, 0.5], ["O", "4i", 0.2733, 0, 0.1853], ["O", "8j", 0.0508, 0.2635, 0.3239]], "relaxed_in": "r²SCAN", "starting_structure": "a calculated one from the Alexandria database"}, "values": {"refractive_index_at_long_wavelengths": 2.39, "electronic_permittivity": 5.71, "refractive_index_at_589_nm": 2.85, "refractive_index_at_589_nm_by_polarisation": {"at 17° from a": 2.67, "at 58° from b": 2.81, "at 34° from b": 3.07}, "birefringence_at_long_wavelengths": 0.061, "birefringence_at_589_nm": 0.395, "abbe_number": null, "onset_of_direct_absorption_at_1_per_μm_eV": 2.14, "onset_above_band_gap_eV": 0.14, "onset_of_direct_absorption_at_10_per_μm_eV": 2.4, "direct_absorption_at_589_nm_per_μm": 0, "efficiency_of_an_ideal_solar_cell_0.5_μm_thick_by_direct_absorption_percent": 18.3}, "ground_state": {"method": "r²SCAN", "program": "dft", "energy_above_hull_meV_per_atom": 10, "magnetic_order": "antiferromagnetic"}, "notes_on_the_results": {"notes": ["Every transition is moved up by 1.17 eV, which makes the least direct gap 2.11 eV, as in HSE06. The band gap in HSE06 is 2.00 eV, and without phonons nothing is absorbed between the two.", "The transition across r²SCAN's least direct gap is weak: its Kane energy 2|p|²/m is 0.04 eV, as a mean over polarisations. No transition at that point up to 3.0 eV higher has a mean Kane energy of 1 eV.", "Some polarisation reaches 1 per μm at 2.11 eV, and at 2.27 eV all of them do, a spread of 0.16 eV. The first polarisation lies at 46° from c and the last at 22° from a, 82° apart.", "Up to 9 eV, the mean ε₂, smoothed by 0.1 eV, has peaks of 4.6 at 2.5 eV, 7.6 at 3.9 eV and 4.7 at 6.9 eV.", "The mean index rises by 0.2103 from 656 to 486 nm, for an Abbe number of 8.9, which doesn't count, since the crystal absorbs at or near those wavelengths.", "Sunlight (AM1.5G) offers 14.7 mA/cm² above the band gap of 2.00 eV, of which a film 500 nm thick on a mirror, with no reflection at its front, absorbs 11.8 by direct transitions. With only the radiative loss of a perfect absorber with that gap, a film's efficiency would be 18.3%. That is as uncertain as the absorption near the edge.", "The shift exceeds the gap that it corrects, so the strength of the absorption near the edge is uncertain. Where that absorption is strong, the index is uncertain too, even at long wavelengths. In a magnet one shift for all transitions is crude, and those within an ion's own shell, which colour many such crystals, are missing. Its magnetic order, with its orbitals, has less symmetry than the given structure, and so adds to any difference between polarisations. Domains, or warmth, would average that part out. If p, d or f levels of Ir form a band edge, spin–orbit coupling mixes them, which can brighten a weak or forbidden transition, though not one that parity forbids, and can shrink the spread between polarisations.", "The remaining notes are on the crystal's structure and ground state.", "The crystal lies 10 meV per atom above another structure of this formula, one from Alexandria in space group P2_1/c.", "In its magnetic order, a distortion shifts atoms by up to 0.01 Å, which is averaged out in the structure that is given.", "Without a U, the gap in r²SCAN of a compound with moments on an open d shell can be several times too narrow."]}, "run_times": {"this_property": ["HSE06 single point with band energies (20 atoms, 24 k-points, bands at 7 k-points, spin-polarised): 68 s on 16 vCPUs (Intel Xeon).", "r²SCAN single point with independent-particle optics (20 atoms, 150 k-points, 75-point k-mesh for the optics, 182 bands, k·p interpolation between the k-points, spin-polarised): 33 s on 16 vCPUs (AMD EPYC).", "r²SCAN single point with independent-particle optics (20 atoms, 150 k-points, 1 k-point for the optics, 56 empty bands, spin-polarised): 38 s on 16 vCPUs (AMD EPYC).", "Together these used 37 vCPU-minutes."]}}